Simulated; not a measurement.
{"formula": "ZrNiPd", "space_group": "C2/m", "property": "electric field gradients and quadrupole couplings", "method": {"name": "r²SCAN", "program": "our DFT code", "known_error": "In our tests on 74 crystals, 83 quadrupole couplings of various elements lay typically 10% from the measured ones, and within 25% four times in five, though small ones can be far off."}, "notes": ["The gradients are for atoms at rest. Vzz is the tensor's principal value of largest size. A coupling is the size of eQVzz/h, for the isotope's tabulated quadrupole moment Q (Stone, IAEA, INDC(NDS)-0833, 2021).", "The gradient at Pd is what is left of large parts that cancel. In our repeats of gradients over 0.3 × 10²¹ V/m² that passed our other checks, our DFT code's and VASP's sizes differed by over a quarter at 3 of 36 sites of Pd and 12 of 55 of Pt.", "The gradient at Ni is less sure than the known error says. In our repeats of gradients over 0.3 × 10²¹ V/m² that passed our other checks, our DFT code's and VASP's sizes differed by over a quarter at 17 of 48 sites of Ni and 12 of 44 of Ir, against 4% of all others."], "caution": "Some of these results are doubtful; see the notes after them.", "values": {"sites": {"Zr": {"Vzz_1e21_V_per_m2": -0.98, "asymmetry": 0.26, "isotope": "91Zr", "quadrupole_coupling_size_MHz": 4.18, "highest_NQR_line_MHz": 1.24}, "Ni": {"Vzz_1e21_V_per_m2": -5.92, "asymmetry": 0.32, "Vzz_axis": "towards a neighbouring Ni", "isotope": "61Ni", "quadrupole_coupling_size_MHz": 23.2, "highest_NQR_line_MHz": 11.8}, "Pd": {"Vzz_1e21_V_per_m2": -6.48, "asymmetry": 0.14, "isotope": "105Pd", "quadrupole_coupling_size_MHz": 103, "highest_NQR_line_MHz": 30.9}}}, "structure": {"cell": {"a": 9.066, "b": 3.332, "c": 6.75, "beta": 112.06}, "sites": [["Zr", "4i", 0.0025, 0, 0.2391], ["Ni", "4i", 0.3417, 0, 0.9463], ["Pd", "4i", 0.3278, 0, 0.3896]], "relaxed_in": "r²SCAN", "starting_structure": "a calculated one from the Alexandria database"}, "ground_state": {"method": "r²SCAN", "program": "our DFT code", "energy_above_hull_meV_per_atom": 77, "magnetic_order": "none"}, "notes_on_the_results": {"notes": ["By Löwdin's projections, Ni's d orbitals hold 8.86 electrons, and dxy + dx²−y² − (dxz + dyz)/2 − dz² is −0.04, with z along the axis of Vzz. These counts move charge from anions to cations, so they compare only between sites with like neighbours, and to about 0.03 electron. A positive imbalance makes Vzz more positive, but uneven p orbitals, which aren't counted, often outweigh it.", "At Zr and Pd, a coarser mesh of k-points may change the gradient by up to a quarter, or by 0.04 × 10²¹ V/m² where it is small."]}, "run_times": {"this_property": ["Our DFT code, r²SCAN single point with electric field gradients, 2 runs (6 atoms): 23 s (4,500 k-points) and 26 s (1,920 k-points) on 16 vCPUs.", "Our DFT code, r²SCAN single point (6 atoms, 972 k-points): 33 s on 4 vCPUs (AMD EPYC).", "Together these used 15 vCPU-minutes."]}}